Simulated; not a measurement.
{"formula": "Ti3ZnN", "space_group": "Cmcm", "property": "Raman spectrum", "method": {"name": "harmonic modes at Γ, from force constants by perturbation theory in r²SCAN", "program": "The DFT code, with our own scripts for the modes and their symmetries", "known_error": "In our tests on 8 metals, half of 23 measured Raman lines were met within 2.1%, but three were 13 to 15% off."}, "notes": ["The lines' areas aren't calculated.", "The k-points can move a metal's low modes far: in our tests a denser mesh raised one by half in one metal, and made a large imaginary one real in another."], "caution": "Some of these results are doubtful; see the notes after them.", "values": {"lines_allowed_by_symmetry": 12, "strongest_line_cm-1": null, "strongest_line_percent_of_area": null, "strongest_line_efficiency_1e-9_per_cm_per_sr": null, "total_efficiency_1e-9_per_cm_per_sr": null, "lines": [{"frequency_cm-1": 135, "symmetry": "B1g", "kinetic_energy_and_motion": "Zn 85%, Ti 15%"}, {"frequency_cm-1": 154, "symmetry": "Ag", "kinetic_energy_and_motion": "Zn 71%, Ti 29%"}, {"frequency_cm-1": 165, "symmetry": "Ag", "kinetic_energy_and_motion": "Ti 88%"}, {"frequency_cm-1": 182, "symmetry": "B3g", "kinetic_energy_and_motion": "Zn 91%"}, {"frequency_cm-1": 227, "symmetry": "B3g", "kinetic_energy_and_motion": "Ti 100%"}, {"frequency_cm-1": 234, "symmetry": "B2g", "kinetic_energy_and_motion": "Ti 100%"}, {"frequency_cm-1": 235, "symmetry": "B1g", "kinetic_energy_and_motion": "Ti 85%"}, {"frequency_cm-1": 252, "symmetry": "B1g", "kinetic_energy_and_motion": "Ti 99%"}, {"frequency_cm-1": 255, "symmetry": "B3g", "kinetic_energy_and_motion": "Ti 93%"}, {"frequency_cm-1": 287, "symmetry": "Ag", "kinetic_energy_and_motion": "Ti 84%, Zn 16%"}, {"frequency_cm-1": 338, "symmetry": "Ag", "kinetic_energy_and_motion": "Ti 99%"}, {"frequency_cm-1": 357, "symmetry": "B3g", "kinetic_energy_and_motion": "Ti 98%"}], "optical_modes_by_where_symmetry_allows_them": {"Raman": "4Ag + 3B1g + B2g + 4B3g", "infrared": "5B1u + 5B2u + 3B3u", "neither Raman nor infrared": "2Au"}}, "structure": {"cell": {"a": 3.064, "b": 10.632, "c": 8.292}, "sites": [["Ti", "4c", 0, 0.0386, 0.25], ["Ti", "8f", 0, 0.3746, 0.0417], ["Zn", "4c", 0, 0.7459, 0.25], ["N", "4a", 0, 0, 0]], "relaxed_in": "r²SCAN", "starting_structure": "a calculated one from the Materials Project"}, "ground_state": {"method": "r²SCAN", "program": "dft", "energy_above_hull_meV_per_atom": 0, "magnetic_order": "none"}, "notes_on_the_results": {"notes": ["In r²SCAN the crystal has no gap, so any laser would be in resonance.", "A separate calculation of its harmonic spectrum, by frozen waves, found no imaginary mode at its own wavevectors."]}, "run_times": {"this_property": ["r²SCAN DFPT Γ-point phonons with their ground state (10 atoms, 648 k-points): 25 min on 16 vCPUs (Intel Xeon)."]}}